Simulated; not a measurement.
{"subject": "Diffusion of one Ge adatom on Ag(110)", "series": ["Adatoms on Ag(110), in which the adatom changes", "Ge adatoms on metals' fcc (110) faces, in which the substrate's metal changes"], "substrate": "The cell has Ag₈₄ and one adatom, in 11.53 × 12.23 Å at 90°, and is 24.1 Å high. It was cut from the fcc crystal (a = 4.077 Å in r²SCAN+rVV10), with close-packed rows along x, and its lowest 36 atoms are held. The clean slab was relaxed in each semilocal method, also from one random shake, which found nothing lower by over 0.02 eV. No other reconstruction was tried, whatever the real face does.", "method": {"r²SCAN+rVV10": "Plane-wave PAW in the DFT code, with a cutoff of 450 eV (the middle of a smooth one), 3 × 3 k-points centred on Γ, Gaussian smearing of 0.15 eV extrapolated to zero, and a dipole correction. Sites and saddles were run without spin, unless a test of each found a lower magnetic state. Each site and saddle is converged to 0.03 eV/Å on DFT's own forces, and each saddle's DFT curvature along its path is negative or nearly zero, unless a doubt says otherwise. Forces had an SCF tolerance of 1e-6 eV an atom, which is looser than the default. Each energy had the default, and the program's search for lower electronic states.", "PBEsol": "Converged in the same way at its own lattice constant (-0.6%), with a cutoff of 420 eV. Its points began at r²SCAN+rVV10's, and it had no search of its own for other sites or paths.", "RPBE": "Converged in the same way at its own lattice constant (+3.3%), with a cutoff of 420 eV. Its points began at r²SCAN+rVV10's, and it had no search of its own for other sites or paths.", "search": "The learned potential PET-MAD-S v1.6.0, corrected to this case's 20 r²SCAN+rVV10 points, proposed the structures. From 7 unlike places it found 1 site and traced 2 paths between sites, and 2 exchanges with one surface atom, of which DFT followed the lowest if it came within about 0.6 eV of the hops. Every energy here is DFT's, but which sites a saddle joins, and the stability of each point in other directions, rest on that corrected potential.", "left_out": "The energies have no zero-point or thermal part, and no spin–orbit coupling. The cell is neutral, and the surface has no defects but those named."}, "known_errors": ["Against 87 measured barriers on flat faces, mostly of metals, r²SCAN+rVV10's median error is 26% (0.08 eV), more often too high than too low, which misses our mark of 20%. Between cases that share an adatom or a substrate and differ by over 0.1 eV, it has the right order in 169 of 186 pairs, with a mean error of 47% of the mean difference. The measurements have errors too, and those of different laboratories sometimes differ severalfold. On the 67 that all three have, the median errors are 25% in r²SCAN+rVV10, 26% in PBEsol and 19% in RPBE.", "Against 26 measured adsorption energies of metal atoms, nearly all on metals, r²SCAN+rVV10's median error is 26% (0.53 eV; always guessing the measured median gives 15%), and it binds too strongly in 21. That misses our mark of 10%.", "A harder search from other starts, begun on another potential, was made for 24 random cases of this sort. It changed none of 31 barriers by over 0.03 eV, and 2 more had a value in only one of the searches. Rearranged structures are only met by chance, and it met one over 0.1 eV below the usual search's lowest in 1 of those cases. In one its lowest site was 1.6 eV (20%) higher.", "In 15 random cases on flat metals, two more layers with a finer k-mesh and more vacuum changed barriers by a mean of 0.01 eV (2% of their mean size) and at most 0.03 eV, and adsorption energies by a mean of 0.04 eV (1% or less of their mean size) and at most 0.14 eV. In 1 case the larger cell gave no barrier. In one more the two cells' lowest sites were unlike structures, 2.8 eV apart.", "In 11 random cases on flat metals, a wider cell changed barriers by a mean of 0.01 eV (3% of their mean size) and at most 0.07 eV, and adsorption energies by a mean of 0.04 eV (1% of their mean size) and at most 0.11 eV. In one more the two cells' lowest sites were unlike structures, 1.1 eV apart."], "meanings": "An adsorption energy is from the clean slab and the free atom, and is negative where the atom binds. A barrier for hopping is the highest saddle on the lowest route that was found from the adatom's lowest site to a copy of it, less that site's energy. A structure counts as rearranged, and not as a site, if an atom of the slab has left its place, or if the adatom lies over 2 Å below where it would touch the slab from above (by covalent radii). In an exchange the adatom takes a surface atom's place, and that atom becomes the adatom. Its barrier also counts from the lowest site.", "energies_eV": {"barrier for hopping, in the easiest direction": {"r²SCAN+rVV10": 0.284, "PBEsol": 0.298, "RPBE": 0.232}, "barrier for hopping, in any other direction": {"r²SCAN+rVV10": 1.211, "PBEsol": 1.234, "RPBE": 0.988}, "barrier for exchange with a surface atom": {"r²SCAN+rVV10": 0.317, "PBEsol": 0.345, "RPBE": 0.25}, "adsorption energy": {"r²SCAN+rVV10": -3.945, "PBEsol": -4.212, "RPBE": -3.114}}, "agreement_between_methods": ["The barrier for hopping spans 0.066 eV among these 3 methods, or 24% of their mean size.", "The adsorption energy spans 1.098 eV among these 3 methods, or 29% of their mean size.", "Of the easiest hop and exchange, the easiest hop is lower in r²SCAN+rVV10 and PBEsol, while the two lie within 0.02 eV in RPBE.", "They agree on the sign of each energy that more than one of them gives."], "rates_per_second": {"about": "At 25, 100, 250 and 400 °C, for crossing one copy of that saddle from the site that its barrier counts from, by transition-state theory with no tunnelling or recrossing. Every method takes r²SCAN+rVV10's prefactors, which treat the adatom alone, on a held slab, as a quantum harmonic oscillator. The prefactors haven't been checked against measurements, and an error of 0.1 eV in a barrier changes a rate 49-fold at 25 °C and 5.6-fold at 400 °C.", "hopping, in the easiest direction": {"prefactor": "2.0e12, 2.0e12, 2.0e12, 2.0e12 (from vibrations of 2.5, 3.8 and 4.1 THz at the site, and 3.8 and 5.1 THz across the saddle)", "r²SCAN+rVV10": "3.2e7, 2.9e8, 3.7e9, 1.5e10", "PBEsol": "1.8e7, 1.9e8, 2.7e9, 1.2e10", "RPBE": "2.4e8, 1.5e9, 1.2e10, 3.7e10", "fastest_over_slowest": "13, 7.8, 4.3, 3.1"}, "hopping, in any other direction": {"prefactor": "1.8e12, 1.8e12, 1.8e12, 1.8e12 (from vibrations of 2.5, 3.8 and 4.1 THz at the site, and 4.3 and 5.0 THz across the saddle)", "r²SCAN+rVV10": "6.0e-9, 7.9e-5, 3.9e0, 1.5e3", "PBEsol": "2.5e-9, 3.9e-5, 2.3e0, 1.0e3", "RPBE": "3.6e-5, 8.1e-2, 5.4e2, 7.2e4", "fastest_over_slowest": "1.4e4, 2.1e3, 2.3e2, 69"}, "exchange with a surface atom": {"prefactor": "2.0e12, 2.0e12, 2.0e12, 2.0e12 (assumed to be that for hopping in the easiest direction, so these rates may be tenfold off or more)", "r²SCAN+rVV10": "8.7e6, 1.0e8, 1.8e9, 8.5e9", "PBEsol": "2.9e6, 4.4e7, 9.5e8, 5.2e9", "RPBE": "1.2e8, 8.4e8, 7.8e9, 2.7e10", "fastest_over_slowest": "40, 19, 8.2, 5.1"}}, "routes_in_r²SCAN+rVV10": {"barrier for hopping, in the easiest direction": "The route runs along the close-packed rows. On the corrected potential the route has 1 move, of 2.9 Å, and advances by (2.9, 0.0) Å.", "barrier for hopping, in any other direction": "The route runs across the close-packed rows. On the corrected potential the route has 1 move, of 4.1 Å, and advances by (0.0, 4.1) Å.", "barrier for exchange with a surface atom": "On the corrected potential the Ag atom that is pushed out ends 4.7 Å from where the adatom was, across the close-packed rows."}, "sites_and_saddles_in_r²SCAN+rVV10": {"lowest site": {"place": "a hollow of the trough", "nearest_neighbours_A": "1 Ag at 2.64, 4 Ag at 2.68", "height_over_the_clean_slab's_outermost_atom_A": 1.12, "most_displaced_atom_of_the_slab": "Ag, by 0.20 Å", "adatom's_Bader_charge_e": 0.05, "adatom's_Hirshfeld_moment_muB": 0.0, "change_in_the_work_function_eV": 0.19, "atoms_around_the_adatom_A": "Ge 0.00 0.00 0.00; Ag 0.00 0.00 -2.64; Ag -1.45 1.98 -1.06; Ag 1.44 1.99 -1.06; Ag 1.44 -1.99 -1.06; Ag -1.45 -1.99 -1.06; Ag 2.89 0.00 -2.46; Ag -2.89 0.00 -2.46"}, "saddle of the hop in the easiest direction": {"energy_over_the_lowest_site_eV": 0.284, "place": "a long bridge, in the trough", "nearest_neighbours_A": "2 Ag at 2.50, 2 Ag at 2.78", "height_over_the_clean_slab's_outermost_atom_A": 1.09, "most_displaced_atom_of_the_slab": "Ag, by 0.24 Å", "adatom's_Bader_charge_e": 0.1, "adatom's_Hirshfeld_moment_muB": 0.0, "change_in_the_work_function_eV": 0.15, "adatom's_rough_share_of_the_motion_along_the_path": 0.89, "atoms_around_the_adatom_A": "Ge 0.00 0.00 0.00; Ag 0.00 2.27 -1.03; Ag 0.00 -2.27 -1.03; Ag 1.43 0.00 -2.39; Ag -1.43 0.00 -2.39; Ag 2.86 -2.05 -1.06; Ag 2.86 2.05 -1.06; Ag -2.86 2.04 -1.06; Ag -2.86 -2.05 -1.06"}, "saddle of the hop in another direction": {"energy_over_the_lowest_site_eV": 1.211, "place": "a short bridge, on a row", "nearest_neighbours_A": "2 Ag at 2.42", "height_over_the_clean_slab's_outermost_atom_A": 1.75, "most_displaced_atom_of_the_slab": "Ag, by 0.21 Å", "adatom's_Bader_charge_e": 0.22, "adatom's_Hirshfeld_moment_muB": 0.0, "change_in_the_work_function_eV": 0.13, "adatom's_rough_share_of_the_motion_along_the_path": 0.95, "atoms_around_the_adatom_A": "Ge 0.00 0.00 0.00; Ag -1.65 0.00 -1.78; Ag 1.65 0.00 -1.78; Ag 0.00 1.99 -3.02; Ag 0.00 -2.00 -3.02; Ag 1.44 4.06 -1.74; Ag -1.44 4.06 -1.73; Ag -1.44 -4.06 -1.74; Ag 1.44 -4.06 -1.74"}, "saddle of the exchange": {"energy_over_the_lowest_site_eV": 0.317, "nearest_neighbours_A": "1 Ag at 2.52, 1 Ag at 2.59, 1 Ag at 2.66, 1 Ag at 2.80, 1 Ag at 2.83", "height_over_the_clean_slab's_outermost_atom_A": 0.81, "most_displaced_atom_of_the_slab": "Ag, by 1.05 Å, with its neighbours 1 Ge at 2.52, 1 Ag at 2.71, 1 Ag at 2.75, 1 Ag at 2.91, 1 Ag at 2.99, 1 Ag at 3.12 Å", "adatom's_Bader_charge_e": 0.06, "adatom's_Hirshfeld_moment_muB": 0.0, "change_in_the_work_function_eV": 0.12, "adatom's_rough_share_of_the_motion_along_the_path": 0.45, "atoms_around_the_adatom_A": "Ge 0.00 0.00 0.00; Ag -0.52 -2.45 -0.27; Ag 1.06 0.53 -2.30; Ag -0.43 2.51 -0.77; Ag -1.83 0.42 -2.07; Ag 2.27 -1.50 -0.77; Ag 2.45 2.50 -0.80; Ag -3.26 -1.62 -0.78; Ag -0.42 -1.56 -3.57"}, "end of the exchange": {"nearest_neighbours_A": "1 Ag at 2.64, 1 Ag at 2.73, 1 Ag at 2.74, 1 Ag at 2.79, 1 Ag at 2.80, 1 Ag at 2.83, 1 Ag at 2.92, 1 Ag at 3.04", "height_over_the_clean_slab's_outermost_atom_A": -0.02, "most_displaced_atom_of_the_slab": "Ag, by 2.51 Å, with its neighbours 1 Ge at 2.64, 1 Ag at 2.69, 1 Ag at 2.77, 1 Ag at 2.82, 1 Ag at 2.92 Å", "place": "in the place of the atom that it pushed out", "adatom's_Bader_charge_e": 0.0, "adatom's_Hirshfeld_moment_muB": 0.0, "change_in_the_work_function_eV": -0.02, "atoms_around_the_adatom_A": "Ge 0.00 0.00 0.00; Ag -1.19 -2.04 1.18; Ag 1.39 1.95 -1.30; Ag -1.48 1.92 -1.29; Ag -0.05 -0.11 -2.79; Ag 2.80 -0.10 0.04; Ag 1.35 -2.14 -1.27; Ag -2.92 -0.12 0.04; Ag -1.51 -2.18 -1.49; Ag 2.83 -0.12 -2.80; Ag -0.05 4.01 0.01; Ag -2.95 -0.10 -2.81"}}, "clean_surface": {"work_function_eV": {"r²SCAN+rVV10": 4.19, "PBEsol": 4.29, "RPBE": 3.98}, "top_layer's_d_band_centre_from_the_Fermi_level_eV": {"r²SCAN+rVV10": {"Ag": -4.32}}}, "free_atom": {"moment_muB": {"r²SCAN+rVV10": 2.0, "PBEsol": 2.0, "RPBE": 2.0}}, "run_times": ["r²SCAN+rVV10 relaxation of a bulk metal in the DFT code (1 atoms): 8 s on 8 vCPUs (AMD EPYC).", "r²SCAN+rVV10 relaxation of a clean slab (84 atoms): 518 s on 16 vCPUs (AMD EPYC).", "search for sites and paths on the learned potential PET-MAD-S v1.6.0 (85 atoms): 193 s on 8 vCPUs (AMD EPYC).", "r²SCAN+rVV10 single points that steer the search in the DFT code, 3 runs (85 atoms): 14 to 19 s each on one H100.", "search for sites and paths on the learned potential PET-MAD-S v1.6.0, corrected to the DFT points so far, 2 runs (85 atoms): 277 to 304 s each on 8 vCPUs (Intel Xeon).", "r²SCAN+rVV10 points that settle a minimum, and its search for lower states, in the DFT code, 2 runs (85 atoms): 59 to 63 s each on one H100.", "r²SCAN+rVV10 points that settle a saddle, and its search for lower states, in the DFT code, 4 runs (85 atoms): 53 to 75 s each on one H100.", "r²SCAN+rVV10 single point of a clean slab, with the search for lower states, in the DFT code (84 atoms): 584 s on 16 vCPUs (AMD EPYC).", "r²SCAN+rVV10 states of a free atom in the DFT code (1 atoms): 199 s on 8 vCPUs (Intel Xeon).", "r²SCAN+rVV10 single points for the adatom's vibrations in the DFT code, 3 runs (85 atoms): 23 to 24 s each on one H100.", "PBEsol relaxation of a bulk metal in the DFT code (1 atoms): 8 s on 8 vCPUs (AMD EPYC).", "PBEsol relaxation of a clean slab, 2 runs (84 atoms): 24 to 316 s each on 16 vCPUs (AMD EPYC).", "PBEsol single point of a clean slab, with the search for lower states, in the DFT code (84 atoms): 492 s on 16 vCPUs (AMD EPYC).", "PBEsol states of a free atom in the DFT code (1 atoms): 44 s on 8 vCPUs (Intel Xeon).", "PBEsol points that settle a minimum, and its search for lower states, in the DFT code (85 atoms): 69 s on one H100.", "PBEsol points that settle a saddle, and its search for lower states, in the DFT code, 4 runs (85 atoms): 32 to 91 s each on one H100.", "RPBE relaxation of a bulk metal in the DFT code (1 atoms): 8 s on 8 vCPUs (AMD EPYC).", "RPBE relaxation of a clean slab, 2 runs (84 atoms): 24 to 328 s each on 16 vCPUs (AMD EPYC).", "RPBE single point of a clean slab, with the search for lower states, in the DFT code (84 atoms): 362 s on 16 vCPUs (AMD EPYC).", "RPBE states of a free atom in the DFT code (1 atoms): 73 s on 8 vCPUs (AMD EPYC 9755).", "RPBE points that settle a minimum, and its search for lower states, in the DFT code (85 atoms): 35 s on one H100.", "RPBE points that settle a saddle, and its search for lower states, in the DFT code, 4 runs (85 atoms): 30 to 39 s each on one H100."]}